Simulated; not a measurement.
{"formula": "MnFe6Ge6", "space_group": "P6/mmm", "property": "optical response and colour of a metal", "method": {"name": "r²SCAN", "program": "dft", "known_error": "In our tests on 21 metals, its reflectance near 633 nm missed the measured one by 4 percentage points in the median, but by 19 to 28 in copper, TiN and AuAl₂, and in an earlier test by 38 in VN."}, "notes": ["The spectrum is that of independent particles, without local fields or spin–orbit coupling. The free electrons' damping isn't calculated, but taken as 0.1 eV. The transitions between bands are smeared by 0.1 eV, and their lifetimes, which would smooth peaks and dips, are left out.", "A reflectance is a flat surface's at normal incidence, and the colour is that of its mirror reflection in daylight. They and ε are means over polarisations. The film is free-standing and has that mean ε, and the sunlight is AM1.5G. The sphere is far smaller than the wavelength, and a value for a range is a mean over photon energy.", "These are the figures of the magnetic order that is given, and can change much with that order. The plasma energy and colour can be far off if the moments are false.", "The lowest plasmon is taken as the first energy at which ε₁ rises through zero with an ε₂ under 2, or under 5 if that zero is sharp. The strongest peak of energy loss can lie far higher. Over 8 eV ε₁ often grazes zero, so the plasmon can be many eV wide, and another zero could have counted. Its energy hasn't been tested against measurement.", "The remaining notes are on the crystal's structure and ground state.", "r²SCAN puts the magnetic metals Cr, Fe and Co too low in energy beside many of their compounds, so one that has been made can seem unstable, most of all where that element is among its competing phases.", "r²SCAN can give a metal moments that are too large, or that the real one lacks, and can choose the wrong order."], "structure": {"cell": {"a": 5.012, "c": 8.121}, "sites": [["Mn", "1a", 0, 0, 0], ["Fe", "6i", 0.5, 0, 0.2484], ["Ge", "2c", "1/3", "2/3", 0], ["Ge", "2d", "1/3", "2/3", 0.5], ["Ge", "2e", 0, 0, 0.3383]], "relaxed_in": "r²SCAN", "starting_structure": "a calculated one, made by putting other elements into a structure from the Materials Project or the Crystallography Open Database and relaxing it with the learned potential PET-OMat"}, "values": {"unscreened_plasma_energy_of_free_electrons_eV": 4.54, "least_unscreened_plasma_energy_over_polarisations_eV": 3.55, "polarisation_of_plasmon_and_onset": "along c", "lowest_plasmon_eV": 18.74, "interband_onset_eV": null, "reflectance_percent": {"450 nm": 49, "550 nm": 51, "633 nm": 54, "650 nm": 55}, "permittivity_at_633_nm": {"ε1": -1.8, "ε2": 18}, "interband_ε2": {"0.5 eV": 57, "0.75 eV": 41, "1 eV": 43, "1.25 eV": 31, "1.5 eV": 24, "2 eV": 18, "3 eV": 13, "5 eV": 13}, "plasmonic_quality_−ε1/ε2_at_633_nm": 0.1, "colour_CIELAB": {"L*": 77, "a*": 0, "b*": 3, "C*": 3}, "sunlight_absorbed_by_an_opaque_piece_percent": 41, "daylight_through_a_10_nm_film_percent": 25, "width_of_hyperbolic_range_eV": 0.0, "absorption_of_a_small_sphere_in_water_um2_per_um3": {"400 to 700 nm": 15, "700 to 1350 nm": 4.8}, "mean_interband_ε2_from_800_to_2500_nm": 38}, "ground_state": {"method": "r²SCAN", "program": "dft", "energy_above_hull_meV_per_atom": 37, "magnetic_order": "ferromagnetic"}, "notes_on_the_results": {"notes": ["The free electrons' plasma energy is 4.54 eV (3.5 across c and 6.1 along c). The plasmon is given for light polarised along c, where the crystal conducts best. That polarisation's ε₁ first rises through zero at 3.49 eV, but with an ε₂ of 8.8 that is too damped to count as a plasmon. The lowest zero that is sharp, or has little loss, is the plasmon at 18.74 eV.", "For light polarised along c, the ε₂ of the transitions between bands is already over 1 at 0.3 eV, the lowest energy that is looked at, so no onset is given. A clear window, in which it stays under 1 just above the plasmon, is looked for only where the plasmon lies under 5 eV.", "At 633 nm, by axis, ε is 0.24 + 18i across c and −6.0 + 20i along c. Depending on the polarisation, it reflects 52% across c and 60% along c, a contrast of 8 points.", "The absorption of a small sphere of it in water has no strong, clear peak between 0.5 and 5 eV, but rises to 38 μm² per μm³ by 5 eV. The sphere's plasmon needs ε₁ near −3.5 and a small ε₂.", "From 1.94 eV to 3.49 eV, ε₁ is negative for one polarisation and positive for another, and that is the widest of several such stretches. But to count as hyperbolic it has to be larger in size than ε₂ in both, and no such range is 0.05 eV wide. Within that stretch it comes nearest at 3.00 eV, where ε is 3.5 + 13i across c and −4.5 + 12i along c."]}, "run_times": {"this_property": ["r²SCAN single point with independent-particle optics (13 atoms, 600 k-points, 91 empty bands, spin-polarised): 40 min on 16 vCPUs (AMD EPYC)."]}}